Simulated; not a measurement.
{"formula": "In7GaP8", "space_group": "F-43m", "property": "surface energy and band edges", "of": {"face": "(3 1 1)", "terminations": ["4 P, with In3Ga at 0.43 Å beneath it as cut", "4 In, with P at 0.34 Å beneath it as cut"]}, "method": {"name": "r²SCAN+rVV10 on a slab", "program": "dft"}, "notes": ["The cut breaks 9.8 In–P (2.52 to 2.56 Å) and 0.9 Ga–P (2.41 Å) bonds per nm², for the two new faces together.", "The slab's two sides differ, so its energy and stress are their means, and any pair of numbers is in the order of the terminations.", "The slab is bare and stoichiometric. A learned potential (PET-OMat) chose its cut."], "caution": "Some of these results are doubtful; see the notes after them.", "structure": {"cell": {"a": 11.661}, "sites": [["In", "4a", 0, 0, 0], ["In", "24g", 0.0004, 0.25, 0.25], ["Ga", "4b", 0.5, 0.5, 0.5], ["P", "16e", 0.3804, 0.3804, 0.3804], ["P", "16e", 0.875, 0.875, 0.875]], "relaxed_in": "r²SCAN+rVV10", "starting_structure": "an ordered model of a disordered alloy, made by putting other elements into a structure from the Materials Project or the Crystallography Open Database and relaxing it with the learned potential PET-OMat", "slab": {"atoms": 80, "thickness_A": 17.6, "surface_cell": {"a": 8.25, "b": 14.28, "gamma": 106.8}}}, "values": {"mean_surface_energy_J_per_m2": null, "ionisation_energy_eV": null, "electron_affinity_eV": null}, "ground_state": {"method": "r²SCAN+rVV10", "program": "dft", "energy_above_hull_meV_per_atom": 14, "magnetic_order": "none"}, "notes_on_the_results": {"notes": ["As cut, the slab has an electric field inside, from a polar cut or from charge that passes between its sides, and it wasn't relaxed. Another termination of this face needn't have one. Such a field tilts a slab's levels, and makes its energy depend on its thickness. So its figures are unreliable, and none is given as a value.", "The remaining notes are on the crystal's structure and ground state.", "At its size, the gap in r²SCAN+rVV10 is typically 20 to 40% too narrow, by our tests, and can be under half the real one."], "on_the_method": {"known_error": "None applies, since it gives no value."}}, "run_times": {"this_property": ["The learned potential PET-OMat, first guess at the structure, which DFT may not use (16 atoms): 8 s on 4 vCPUs (AMD EPYC).", "The learned potential PET-OMat, screening and relaxations of candidate slabs, 4 runs (at most 128 atoms): from 58 s (1 face) to 3.7 min (7 faces) on 16 vCPUs, summing to 8.2 min.", "r²SCAN+rVV10 single point, 17 runs: from 11 s (32 atoms, 9 k-points, cell with vacuum) to 4.0 min (96 atoms, 28 k-points, cell with vacuum) on 16 vCPUs (AMD EPYC), summing to 22 min.", "r²SCAN+rVV10 single point, 7 runs: from 16 s (16 atoms, 36 k-points) to 44 s (32 atoms, 24 k-points) on 4 vCPUs (AMD EPYC), summing to 3.1 min.", "r²SCAN+rVV10 relaxation in a fixed cell, 4 runs (4 k-points, cell with vacuum): from 18 s (48 atoms, 4 steps) to 49 s (80 atoms, 4 steps) on 16 vCPUs (AMD EPYC), summing to 1.9 min.", "r²SCAN+rVV10 single point with band energies, 2 runs (cell with vacuum): 30 s (48 atoms, 9 k-points, bands at 11 k-points) and 98 s (80 atoms, 6 k-points, bands at 14 k-points) on 16 vCPUs (AMD EPYC).", "r²SCAN+rVV10 single point with band energies, 2 runs (16 atoms, bands at 1 k-point): 8 s (16 k-points) and 14 s (4×4×4 k-mesh) on 4 vCPUs (AMD EPYC).", "HSE06 single point (16 atoms, 4×4×4 k-mesh): 25 s on 16 vCPUs (AMD EPYC).", "HSE06 single point, 2 runs (4 k-points, cell with vacuum): 6.5 min (32 atoms) and 24 min (48 atoms) on 16 vCPUs (AMD EPYC).", "Together these used 18 vCPU-hours.", "These runs were for 6 cuts of its faces together."]}}